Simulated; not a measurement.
{"formula": "CdSnP2", "space_group": "I-42d", "property": "electric field gradients and quadrupole couplings", "method": {"name": "r²SCAN+rVV10", "program": "dft", "known_error": "In our tests on 74 crystals, 83 quadrupole couplings of various elements lay typically 10% from the measured ones, and within 25% four times in five, though small ones can be far off."}, "notes": ["The gradients are for atoms at rest. Vzz is the tensor's principal value of largest size.", "Spin–orbit coupling is left out, which can move the gradients at and beside Sn. In our tests it moved some heavy elements' by next to nothing, and Bi's in Bi₂Se₃ by over half."], "caution": "The crystal's structure or ground state is in some doubt; see the notes after the results.", "values": {"sites": {"Cd": {"Vzz_1e21_V_per_m2": 2.08, "asymmetry": 0.0, "Vzz_axis": "along c"}, "Sn": {"Vzz_1e21_V_per_m2": -0.22, "asymmetry": 0.0}, "P": {"Vzz_1e21_V_per_m2": -6.16, "asymmetry": 0.78}}}, "structure": {"cell": {"a": 5.911, "c": 11.551}, "sites": [["Cd", "4a", 0, 0, 0], ["Sn", "4b", 0, 0, 0.5], ["P", "8d", 0.2571, 0.25, 0.125]], "relaxed_in": "r²SCAN+rVV10", "starting_structure": "a calculated one from the Materials Project"}, "ground_state": {"method": "r²SCAN+rVV10", "program": "dft", "energy_above_hull_meV_per_atom": 0, "magnetic_order": "none"}, "notes_on_the_results": {"notes": ["The remaining notes are on the crystal's structure and ground state.", "At its size, the gap in r²SCAN+rVV10 is typically 20 to 40% too narrow, by our tests, and can be under half the real one."]}, "run_times": {"this_property": ["r²SCAN+rVV10 single point with electric field gradients (8 atoms, 200 k-points): 30 s on 4 vCPUs (Intel Xeon)."]}}